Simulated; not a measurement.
{"material": "amorphous SiO₂/largely crystalline HfO₂ with an oxide layer of 75% Zr and 25% Lu", "family": "dipole layers between amorphous silica and largely crystalline hafnia", "design": {"dopant": "Zr", "codopant": "Lu", "share": 25}, "added_cations_1e14_per_cm2": {"Lu": 1.81, "Zr": 5.44}, "method": "Learned potentials made this structure. NEP89 quenched the two films, and PET-MAD relaxed them, and then, with every mass set to 25 u, melted the middle of the stack at 5000 K, held it at 3200 K for 4.5 ps, cooled it to 1400 K in 9 ps and then to 100 K, and relaxed it. r²SCAN at 500 eV (PAW, Γ point, dipole correction) then relaxed it for up to 12 steps, towards 0.12 eV/Å. Atoms tagged 0 stayed where the potentials put them, and those tagged 2 moved as one body. The undoped stacks' and crystalline oxides' values were calculated beforehand in the DFT code, with the same PAW files. A threshold shift is the vacuum step of a blank, which is the same stack with a layer of HfO₂, less this stack's.", "check_against_measurements": "This method missed its check: for six elements, differences between mean shifts were 0.32 V off, where 0.25 was allowed and predicting no change gives 0.44. That supports a large change's direction, and not its size. The other quantities are unchecked. No measured shift was compared for Lu. No measured shift was compared for Zr.", "limits": "There is no silicon channel, gate metal or fixed charge, and the layer was put at the interface by hand. The potentials have no explicit long-range electrostatics. PET-MAD's energies favour large dipoles more than r²SCAN's do, so it probably exaggerates differences between layers. The slab's free faces can set its gap. The melt's height is fixed by an assumed volume for each oxide, which the added thickness mostly repeats.", "note": "This is one small glass. Its step scatters from glass to glass by 0.6 to 1.2 V, depending on the layer, so only the mean of many is a prediction. A state's shares are as the DFT code divides it among the atoms, and another division would give other shares.", "zero_of_the_shifts": "The blank only adds HfO₂ to HfO₂, which should shift nothing, yet its vacuum step lies 0.26 ± 0.05 V from that of the stack with no layer, for an unknown cause. So the zero of these shifts is unsure by about that much, and those from the blank were mostly more negative than the measured ones. This layer's mean shift is negative from the blank and positive from the stack with no layer, so the calculation doesn't show which way it moves a threshold.", "threshold_shift_of_all_cells_V": {"mean": -0.093, "standard_error": 0.061, "cells": 127, "mean_from_the_stack_with_no_layer": 0.165}, "r2SCAN": {"vacuum_step_hafnia_less_silica_eV": -1.772, "slab_gap_eV": 4.035, "highest_filled_state_shares": {"Si": 0.04, "O": 0.91, "Hf": 0.0, "Lu": 0.04, "Zr": 0.01}, "lowest_empty_state_shares": {"Si": 0.0, "O": 0.39, "Hf": 0.59, "Lu": 0.0, "Zr": 0.01}, "threshold_shift_V": 0.156, "largest_force_left_eV_per_angstrom": 0.108, "dopants": {"Lu": {"effective_coordination_number": 5.25, "oxygen_bond_angstrom": 2.2, "share_of_its_oxygens_on_Si": 0.5, "share_of_its_oxygens_on_Hf": 0.4}, "Zr": {"effective_coordination_number": 4.91, "oxygen_bond_angstrom": 2.054, "share_of_its_oxygens_on_Si": 0.52, "share_of_its_oxygens_on_Hf": 0.43}}, "Si_O_Si_bridges": 39, "oxygens_on_one_Si": 18, "O_O_bonds": 0}, "structure_from_the_learned_potentials": {"cell_angstrom": [10.5, 10.5, 29.0], "elements": "Si O Si O O O O O O Si O O O O Si Si O Si O Si O O O O Si O Si Si O O Si O O Si Si Si O O O Si O Si O O O Si Si Si Si O O O O O O O O O O O Si Si O O Si O O Si O O O O Hf O O O O O O O O O O O Hf Hf Hf O Hf O O O O O Hf Hf O O Hf O Hf O O O Hf O O O O Hf Hf O O Hf O O O O Hf Hf O O Hf Hf O O Hf O O Hf O O O Hf Hf O O O Hf O Hf O Hf O O O O Lu O Lu O Zr O O O O O Zr O Zr O Zr O Zr O Zr O", "tags": "11101010110010101110000110000110000010011010110111100110111000100001110011112122211211121222111221212222121122212221211121121112211112211221222211111111111111111111111", "positions_angstrom": [[4.565, 10.168, 11.318], [10.459, 0.788, 10.159], [1.23, 7.312, 10.189], [9.895, 1.526, 6.082], [5.69, 0.85, 11.181], [2.95, 8.216, 5.36], [8.394, 10.187, 16.229], [3.954, 6.67, 8.785], [6.492, 3.34, 11.996], [9.124, 0.304, 10.976], [7.539, 0.433, 5.314], [5.524, 9.154, 5.285], [0.859, 6.934, 11.694], [8.316, 4.594, 7.726], [5.066, 8.745, 14.181], [4.426, 3.384, 8.608], [2.409, 2.33, 13.044], [7.249, 4.179, 8.908], [1.747, 2.613, 10.399], [0.412, 2.685, 6.625], [1.203, 8.597, 7.271], [1.874, 0.763, 8.249], [1.94, 2.366, 6.209], [7.419, 5.164, 10.211], [6.833, 4.982, 11.743], [10.326, 4.081, 6.06], [7.068, 9.426, 5.755], [8.041, 10.284, 8.355], [0.317, 2.795, 8.254], [4.854, 9.06, 10.14], [0.797, 5.795, 17.163], [9.375, 7.399, 7.305], [2.1, 6.208, 6.854], [9.219, 7.242, 5.688], [4.06, 9.236, 6.015], [2.875, 1.327, 7.059], [8.62, 1.541, 11.868], [3.12, 4.274, 8.279], [8.546, 5.795, 5.363], [6.023, 2.367, 10.756], [4.66, 9.63, 12.869], [1.636, 7.568, 6.081], [5.611, 5.892, 12.097], [5.764, 4.244, 8.255], [7.197, 2.7, 9.659], [1.87, 3.401, 11.804], [8.265, 1.59, 6.191], [3.907, 8.287, 9.053], [0.814, 2.817, 17.367], [4.622, 2.936, 10.15], [7.942, 10.289, 9.952], [0.289, 7.352, 5.155], [3.415, 0.221, 6.016], [1.546, 2.052, 16.108], [2.443, 8.348, 9.827], [9.588, 9.929, 8.019], [4.494, 3.054, 19.626], [3.024, 0.162, 11.31], [9.467, 9.523, 11.899], [7.849, 1.303, 7.769], [10.303, 8.498, 8.069], [2.657, 5.803, 8.329], [1.457, 5.935, 9.383], [7.112, 9.356, 7.387], [8.732, 4.411, 6.182], [4.313, 8.902, 7.566], [8.168, 8.371, 5.154], [0.972, 1.71, 9.288], [5.256, 9.687, 15.555], [10.41, 8.05, 9.601], [4.19, 2.051, 7.705], [7.878, 3.098, 5.689], [6.682, 9.441, 17.041], [3.915, 8.184, 19.559], [0.72, 5.864, 20.261], [7.797, 0.916, 20.03], [0.789, 4.247, 23.845], [2.186, 5.881, 17.926], [4.29, 4.248, 23.845], [0.79, 9.497, 23.846], [9.542, 1.838, 21.836], [0.532, 4.274, 16.626], [8.937, 3.569, 19.442], [7.79, 9.496, 23.845], [2.652, 9.688, 19.216], [2.776, 2.221, 19.826], [5.847, 7.071, 19.659], [4.291, 9.496, 23.845], [2.166, 8.545, 15.544], [6.041, 9.814, 22.026], [6.038, 1.84, 21.836], [9.541, 9.813, 22.025], [1.226, 8.3, 19.549], [7.37, 2.343, 14.547], [7.799, 4.791, 18.254], [2.539, 8.346, 23.416], [4.287, 7.056, 23.783], [4.504, 2.412, 15.856], [9.541, 3.096, 23.418], [2.858, 10.448, 14.878], [4.291, 5.681, 22.315], [7.792, 4.247, 23.846], [7.793, 7.055, 23.786], [4.292, 1.806, 23.793], [9.785, 7.268, 19.734], [2.54, 4.565, 22.027], [5.53, 0.574, 17.751], [0.218, 0.72, 13.764], [9.541, 4.56, 22.023], [6.041, 3.096, 23.419], [9.541, 8.345, 23.417], [7.494, 7.678, 16.46], [0.79, 7.054, 23.79], [4.292, 0.434, 22.32], [2.534, 7.092, 21.832], [6.089, 5.769, 18.249], [0.791, 1.806, 23.791], [0.823, 7.048, 16.108], [3.847, 0.73, 16.49], [6.274, 3.358, 15.819], [2.542, 1.844, 21.838], [5.581, 4.896, 14.783], [9.557, 1.783, 19.685], [2.54, 3.098, 23.42], [0.924, 0.729, 20.168], [2.959, 9.204, 17.249], [2.554, 6.629, 19.725], [6.042, 4.564, 22.028], [6.041, 7.089, 21.834], [5.929, 1.714, 19.382], [7.923, 6.258, 20.018], [7.84, 4.736, 16.269], [9.279, 8.698, 18.467], [7.792, 0.431, 22.318], [0.79, 5.683, 22.316], [2.306, 5.051, 14.701], [2.863, 4.623, 11.933], [7.79, 1.805, 23.788], [0.792, 0.433, 22.319], [9.834, 6.169, 17.904], [7.793, 5.68, 22.316], [9.544, 7.089, 21.834], [6.04, 8.346, 23.416], [2.542, 9.817, 22.029], [0.384, 3.666, 12.544], [6.36, 7.909, 13.912], [9.257, 7.41, 14.46], [7.339, 6.284, 14.733], [1.41, 8.785, 13.581], [3.992, 5.616, 13.473], [2.765, 1.038, 18.183], [10.233, 8.035, 12.882], [3.79, 7.723, 14.514], [9.826, 2.899, 14.844], [4.275, 5.777, 20.273], [6.44, 8.731, 18.823], [4.118, 0.504, 20.211], [9.469, 8.206, 16.547], [1.324, 3.198, 18.835], [8.684, 3.017, 13.174], [10.034, 1.797, 17.585], [2.054, 0.265, 13.088], [8.073, 5.031, 12.859], [9.932, 0.882, 15.586], [0.415, 9.628, 16.032], [1.312, 3.475, 14.49], [6.714, 3.006, 17.959]]}, "structure_after_r2SCAN": {"cell_angstrom": [10.5, 10.5, 29.0], "elements": "Si O Si O O O O O O Si O O O O Si Si O Si O Si O O O O Si O Si Si O O Si O O Si Si Si O O O Si O Si O O O Si Si Si Si O O O O O O O O O O O Si Si O O Si O O Si O O O O Hf O O O O O O O O O O O Hf Hf Hf O Hf O O O O O Hf Hf O O Hf O Hf O O O Hf O O O O Hf Hf O O Hf O O O O Hf Hf O O Hf Hf O O Hf O O Hf O O O Hf Hf O O O Hf O Hf O Hf O O O O Lu O Lu O Zr O O O O O Zr O Zr O Zr O Zr O Zr O", "tags": "11101010110010101110000110000110000010011010110111100110111000100001110011112122211211121222111221212222121122212221211121121112211112211221222211111111111111111111111", "positions_angstrom": [[4.678, 10.21, 11.267], [10.493, 0.817, 10.165], [1.261, 7.339, 10.18], [9.895, 1.526, 6.082], [5.793, 0.896, 11.144], [2.95, 8.216, 5.36], [8.625, 10.323, 16.213], [3.954, 6.67, 8.785], [6.515, 3.432, 11.97], [9.154, 0.355, 10.984], [7.539, 0.433, 5.314], [5.524, 9.154, 5.285], [0.952, 7.007, 11.71], [8.316, 4.594, 7.726], [5.279, 8.849, 14.124], [4.426, 3.384, 8.608], [2.546, 2.468, 12.995], [7.253, 4.21, 8.897], [1.798, 2.649, 10.375], [0.412, 2.685, 6.625], [1.203, 8.597, 7.271], [1.874, 0.763, 8.249], [1.94, 2.366, 6.209], [7.449, 5.223, 10.167], [6.9, 5.058, 11.705], [10.326, 4.081, 6.06], [7.068, 9.426, 5.755], [8.041, 10.284, 8.355], [0.317, 2.795, 8.254], [4.908, 9.067, 10.113], [1.079, 5.928, 17.117], [9.375, 7.399, 7.305], [2.1, 6.208, 6.854], [9.219, 7.242, 5.688], [4.06, 9.236, 6.015], [2.875, 1.327, 7.059], [8.674, 1.614, 11.866], [3.12, 4.274, 8.279], [8.546, 5.795, 5.363], [6.068, 2.428, 10.747], [4.813, 9.698, 12.816], [1.636, 7.568, 6.081], [5.71, 6.014, 12.05], [5.764, 4.244, 8.255], [7.238, 2.743, 9.652], [1.978, 3.502, 11.739], [8.265, 1.59, 6.191], [3.933, 8.289, 9.05], [1.056, 2.955, 17.325], [4.644, 2.948, 10.15], [7.979, 10.319, 9.96], [0.289, 7.352, 5.155], [3.415, 0.221, 6.016], [1.741, 2.188, 16.042], [2.475, 8.376, 9.823], [9.588, 9.929, 8.019], [4.789, 3.178, 19.591], [3.15, 0.24, 11.265], [9.508, 9.598, 11.932], [7.849, 1.303, 7.769], [10.303, 8.498, 8.069], [2.657, 5.803, 8.329], [1.461, 5.952, 9.386], [7.112, 9.356, 7.387], [8.732, 4.411, 6.182], [4.313, 8.902, 7.566], [8.168, 8.371, 5.154], [0.998, 1.731, 9.288], [5.472, 9.809, 15.485], [10.43, 8.063, 9.605], [4.19, 2.051, 7.705], [7.878, 3.098, 5.689], [6.915, 9.571, 16.96], [4.234, 8.34, 19.474], [1.062, 6.009, 20.231], [8.105, 1.082, 19.998], [1.13, 4.423, 23.81], [2.468, 6.012, 17.886], [4.632, 4.423, 23.81], [1.132, 9.672, 23.811], [9.884, 2.014, 21.801], [0.763, 4.411, 16.586], [9.218, 3.725, 19.415], [8.132, 9.671, 23.81], [2.958, 9.83, 19.16], [3.065, 2.358, 19.773], [6.176, 7.252, 19.626], [4.633, 9.672, 23.81], [2.392, 8.702, 15.491], [6.383, 9.989, 21.991], [6.38, 2.016, 21.801], [9.883, 9.988, 21.99], [1.544, 8.443, 19.527], [7.483, 2.518, 14.516], [8.072, 4.94, 18.209], [2.881, 8.521, 23.381], [4.629, 7.232, 23.748], [4.702, 2.578, 15.851], [9.883, 3.272, 23.383], [3.078, 10.602, 14.827], [4.632, 5.857, 22.28], [8.134, 4.422, 23.811], [8.134, 7.23, 23.751], [4.634, 1.982, 23.758], [10.113, 7.392, 19.702], [2.882, 4.741, 21.992], [5.803, 0.723, 17.678], [0.387, 0.853, 13.726], [9.883, 4.736, 21.988], [6.382, 3.271, 23.384], [9.883, 8.521, 23.382], [7.746, 7.813, 16.43], [1.132, 7.23, 23.755], [4.634, 0.61, 22.285], [2.876, 7.267, 21.797], [6.387, 5.95, 18.217], [1.133, 1.981, 23.756], [1.091, 7.198, 16.091], [4.104, 0.861, 16.426], [6.448, 3.544, 15.814], [2.884, 2.019, 21.802], [5.753, 5.068, 14.755], [9.857, 1.953, 19.661], [2.882, 3.273, 23.385], [1.259, 0.895, 20.14], [3.214, 9.344, 17.19], [2.884, 6.782, 19.674], [6.384, 4.739, 21.992], [6.383, 7.265, 21.799], [6.218, 1.841, 19.322], [8.236, 6.411, 19.995], [8.062, 4.889, 16.229], [9.608, 8.815, 18.441], [8.134, 0.607, 22.283], [1.132, 5.858, 22.281], [2.442, 5.173, 14.655], [2.961, 4.736, 11.844], [8.132, 1.98, 23.753], [1.134, 0.609, 22.284], [10.123, 6.292, 17.876], [8.134, 5.856, 22.281], [9.886, 7.264, 21.799], [6.382, 8.522, 23.381], [2.883, 9.993, 21.993], [0.495, 3.764, 12.498], [6.603, 8.06, 13.856], [9.494, 7.465, 14.47], [7.545, 6.414, 14.69], [1.601, 8.927, 13.54], [4.116, 5.73, 13.433], [3.049, 1.184, 18.125], [10.398, 8.164, 12.891], [4.008, 7.833, 14.476], [9.961, 3.018, 14.817], [4.604, 5.952, 20.243], [6.755, 8.907, 18.774], [4.429, 0.655, 20.159], [9.714, 8.322, 16.53], [1.602, 3.331, 18.782], [8.804, 3.118, 13.138], [10.276, 1.944, 17.562], [2.232, 0.4, 13.052], [8.16, 5.117, 12.801], [10.16, 1.007, 15.57], [0.642, 9.761, 15.992], [1.429, 3.606, 14.432], [6.972, 3.171, 17.929]]}, "run_times": ["melt and quench of 2 cells with the learned potential PET-MAD, 64 runs (167 atoms): 2,313 to 8,141 s each on 4 vCPUs (AMD EPYC, Intel Xeon).", "r²SCAN relaxation, 128 runs (167 atoms): 123 to 738 s each on 16 vCPUs (AMD EPYC, Intel Xeon).", "HSE06 single point, 4 runs (167 atoms): 659 to 696 s each on 16 vCPUs (AMD EPYC)."]}